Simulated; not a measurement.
{"formula": "CsAuSeS2", "space_group": "C2/c", "property": "electric field gradients and quadrupole couplings", "method": {"name": "r²SCAN+rVV10", "program": "dft", "known_error": "These runs use's own PAW data, which differ from the ground state's."}, "notes": ["The gradients are for atoms at rest. Vzz is the tensor's principal value of largest size. A coupling is the size of eQVzz/h, for the isotope's tabulated quadrupole moment Q (Stone, IAEA, INDC(NDS)-0833, 2021).", "Spin–orbit coupling is left out, which can move the gradients at and beside Au. In our tests it moved some heavy elements' by next to nothing, and Bi's in Bi₂Se₃ by over half.", "The remaining notes are on the crystal's structure and ground state.", "The gap in r²SCAN+rVV10 is typically 20 to 30% too narrow, by our tests."], "values": {"sites": {"Cs": {"Vzz_1e21_V_per_m2": 3.13, "asymmetry": 0.19, "isotope": "133Cs", "quadrupole_coupling_size_MHz": 0.259, "highest_NQR_line_MHz": 0.055}, "Au": {"Vzz_1e21_V_per_m2": -55.0, "asymmetry": 0.12, "Vzz_axis": "towards a neighbouring S", "isotope": "197Au", "quadrupole_coupling_size_MHz": 727, "highest_NQR_line_MHz": 364}, "Se": {"Vzz_1e21_V_per_m2": -66.0, "asymmetry": 0.33}, "S": {"Vzz_1e21_V_per_m2": 21.2, "asymmetry": 0.65, "isotope": "33S", "quadrupole_coupling_size_MHz": 35.5, "highest_NQR_line_MHz": 18.9}}}, "structure": {"cell": {"a": 6.321, "b": 13.432, "c": 7.375, "beta": 111.91}, "sites": [["Cs", "4e", 0, 0.1401, 0.25], ["Au", "4e", 0, 0.4181, 0.25], ["Se", "4e", 0, 0.8049, 0.25], ["S", "8f", 0.2222, 0.4077, 0.0655]], "relaxed_in": "r²SCAN+rVV10", "starting_structure": "a calculated one, made by putting other elements into a structure from the Materials Project or the Crystallography Open Database and relaxing it with the learned potential PET-OMat"}, "ground_state": {"method": "r²SCAN+rVV10", "program": "dft", "energy_above_hull_meV_per_atom": 7, "magnetic_order": "none"}, "notes_on_the_results": {"notes": ["By Löwdin's projections in the DFT code, Au's d orbitals hold 9.62 electrons, and dxy + dx²−y² − (dxz + dyz)/2 − dz² is +0.26, with z along the axis of Vzz. These counts move charge from anions to cations, so they compare only between sites with like neighbours, and to about 0.03 electron. A positive imbalance makes Vzz more positive, but uneven p orbitals, which aren't counted, often outweigh it.", "The gradient at Au is less sure than the known error says. Those of linear gold(I) were 11 to 38% too small, and those of square-planar gold(III) up to 1.9 mm/s off, most of all where the measured one is near zero."]}, "run_times": {"this_property": ["r²SCAN+rVV10 single point with electric field gradients (10 atoms, 180 k-points): 53 s on 4 vCPUs (Intel Xeon).", "r²SCAN+rVV10 single point (10 atoms, 180 k-points): 19 s on 16 vCPUs (Intel Xeon).", "Together these used 8.6 vCPU-minutes."]}}